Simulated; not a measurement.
{"formula": "Th2AmO6", "space_group": "P-3m1", "property": "refractive index and optical absorption", "method": {"name": "r²SCAN by independent particles, moved to HSE06's gap, without excitons, local fields, phonons or spin–orbit coupling", "program": "dft", "known_error": "We have no test on magnets, and in our tests on 54 other crystals with direct gaps over 1.2 eV, it missed the refractive index measured below the gap by 3% on average."}, "notes": ["Spin–orbit coupling, which is left out, splits a partly filled f shell, and may change the gap and this spectrum markedly.", "The onsets share the error of HSE06's gap. In our tests on four magnetic dioxides of actinides, HSE06 missed the measured gap by 0.3 eV on average.", "The remaining notes are on the crystal's structure and ground state.", "Nearly all the compounds of Am from which the hull is built are copies of like elements' compounds, so a missing competing phase is likelier than usual.", "A partly filled 5f shell has several states in r²SCAN, and a calculation can end in one that is up to 0.1 eV per atom above the lowest, with another gap and another ranking of the magnetic orders. In our tests against measurement, r²SCAN bound trivalent americium too weakly, by about 0.8 eV for each Am atom, and tetravalent by 0.4. So it can make americium divalent where it really isn't.", "r²SCAN puts the filled 5f levels of americium too high and the empty ones too low, so the real gap may be much wider than r²SCAN's, as it was by 1.5 to 2 eV in our tests of three dioxides.", "r²SCAN can choose the wrong magnetic order, or give one to a crystal that really has none."], "caution": "Some of these results are doubtful; see the notes after them.", "values": {"refractive_index_at_long_wavelengths": 2.12, "electronic_permittivity": 4.51, "refractive_index_at_589_nm": 2.18, "refractive_index_at_589_nm_by_polarisation": {"across c": 2.17, "along c": 2.21}, "birefringence_at_long_wavelengths": 0.04, "birefringence_at_589_nm": 0.039, "abbe_number": null, "onset_of_direct_absorption_at_1_per_μm_eV": 2.65, "onset_above_band_gap_eV": 0.45, "onset_of_direct_absorption_at_10_per_μm_eV": 3.69, "direct_absorption_at_589_nm_per_μm": 0, "efficiency_of_an_ideal_solar_cell_0.5_μm_thick_by_direct_absorption_percent": 5.5}, "structure": {"cell": {"a": 3.939, "c": 9.464}, "sites": [["Th", "2d", "1/3", "2/3", 0.3273], ["Am", "1a", 0, 0, 0], ["O", "2c", 0, 0, 0.2408], ["O", "2d", "1/3", "2/3", 0.0767], ["O", "2d", "1/3", "2/3", 0.5867]], "relaxed_in": "r²SCAN", "starting_structure": "a guess, made by putting other elements into another crystal's structure, with its cell estimated from like compounds, by learned potentials and a fit to DFT's volumes"}, "ground_state": {"method": "r²SCAN", "program": "dft", "energy_above_hull_meV_per_atom": 28, "magnetic_order": "antiferromagnetic"}, "notes_on_the_results": {"notes": ["Every transition is moved up by 1.81 eV, which makes the least direct gap 2.42 eV, as in HSE06. The band gap in HSE06 is 2.20 eV, and without phonons nothing is absorbed between the two.", "The transition across r²SCAN's least direct gap is forbidden or nearly so: its Kane energy 2|p|²/m is under 0.01 eV. No transition at that point up to 3.0 eV higher has a mean Kane energy of 1 eV.", "Some polarisation reaches 1 per μm at 2.63 eV, and each has done so by 3.28 eV. But they don't all reach it at once until 3.49 eV. By axis, it is first reached at 2.64 eV across c and 3.12 eV along c.", "Up to 9 eV, the mean ε₂, smoothed by 0.1 eV, has peaks of 1.0 at 3.7 eV, 1.0 at 4.6 eV, 1.7 at 5.5 eV and 2.6 at 6.8 eV.", "The mean index rises by 0.0651 from 656 to 486 nm, for an Abbe number of 18.2, which doesn't count, since the crystal absorbs at or near those wavelengths.", "Sunlight (AM1.5G) offers 10.6 mA/cm² above the band gap of 2.20 eV, of which a film 500 nm thick on a mirror, with no reflection at its front, absorbs 3.2 by direct transitions. With only the radiative loss of a perfect absorber with that gap, a film's efficiency would be 5.5%. That is as uncertain as the absorption near the edge.", "The shift exceeds the gap that it corrects, so the strength of the absorption near the edge is uncertain. Where that absorption is strong, the index is uncertain too, even at long wavelengths. In a magnet one shift for all transitions is crude, and those within an ion's own shell, which colour many such crystals, are missing. With Am, spin–orbit coupling could lower the edge by anything from almost nothing to about 1.2 eV, and no value from this spectrum is corrected for that. If p, d or f levels of Am form a band edge, spin–orbit coupling mixes them, which can brighten a weak or forbidden transition, though not one that parity forbids, and can shrink the spread between polarisations. r²SCAN misplaces the f levels of Am, so the transitions from or to them are unreliable.", "The order of its spins splits polarisations that the given structure makes alike, so the spread of the onsets is unsure, and the birefringence may owe something to that order.", "The remaining notes are on the crystal's structure and ground state.", "The ground state's moments on americium are the spins alone, without the orbital moments that spin–orbit coupling brings. The real moments on americium, and their order, may be quite different, or they may vanish.", "Against the structure on which the magnetic orders were first compared, the lowest one's relaxation strains the crystal by up to 2.1%."]}, "run_times": {"this_property": ["HSE06 single point with band energies, 2 runs (18 atoms, 30 k-points, bands at 9 k-points, spin-polarised): 7.9 to 9.2 min each on 16 vCPUs (Intel Xeon).", "PBEsol+U single point, 2 runs (18 atoms, 12 k-points, spin-polarised): 9 to 16 s each on 4 vCPUs (Intel Xeon).", "PBEsol+U search for the lowest filling of the orbitals (18 atoms, 12 k-points, spin-polarised, light settings): 91 s on 4 vCPUs (Intel Xeon).", "r²SCAN single point with independent-particle optics, 2 runs (18 atoms, 144 k-points, spin-polarised): 34 s (1 k-point for the optics, 96 empty bands) and 13 min (127 empty bands, k·p interpolation between the k-points) on 16 vCPUs (Intel Xeon).", "Together these used 8.3 vCPU-hours."]}}